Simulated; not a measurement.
{"formula": "Cu2InAlSe4", "space_group": "I-4", "property": "point defect", "of": {"defect": "Cu vacancy", "site": ["Cu", "2c", 0, 0.5, 0.25]}, "method": {"name": "DD-RSH-CAM supercell at one k-point, with the atoms held where r²SCAN left them after a search in PBEsol, and corrected for its size", "program": "VASP 6.6.1, with our DFT code for the band gap and the permittivities, and pydefect 0.10.1 for the correction"}, "notes": ["A shallow level's depth isn't the hybrid's own, since the model takes its mass and permittivity from the study in r²SCAN.", "The remaining notes are on the crystal's structure and ground state.", "r²SCAN puts Cu's and Ag's filled d levels too high, so such a compound's gap is typically 0.6 to 1.1 eV too narrow, and can close."], "caution": "Some of these results are doubtful; see the notes after them.", "values": {"host_band_gap_eV": 2.03, "stable_charges": [0, -1], "transition_levels": [{"charges": "0/-1", "above_valence_band_eV": 0.08, "below_conduction_band_eV": 1.96, "kind": "shallow acceptor"}]}, "structure": {"cell": {"a": 5.697, "c": 11.364}, "sites": [["Cu", "2a", 0, 0, 0], ["Cu", "2c", 0, 0.5, 0.25], ["In", "2b", 0, 0, 0.5], ["Al", "2d", 0, 0.5, 0.75], ["Se", "8g", 0.2337, 0.2368, 0.8681]], "relaxed_in": "r²SCAN", "starting_structure": "a calculated one from the Materials Project"}, "ground_state": {"method": "r²SCAN", "program": "our DFT code", "energy_above_hull_meV_per_atom": 4, "magnetic_order": "none"}, "notes_on_the_results": {"notes": ["Charges from +1 to −1 were calculated, in a supercell of 48 atoms whose images lie 10.7 Å apart. There, at one mean-value k-point, away from Γ, VASP relaxed seven defect structures with PBEsol, and then, with r²SCAN, the best at each charge that the defect held. A relaxation stops, often at its first step in the second functional, once it is predicted to gain under 4 meV more in the first or 8 meV in the second, and that gain is counted. One that runs out of steps may have up to 50 meV left. The size correction (after Kumagai and Oba) uses a static permittivity of 10.8 to 11.3 by axis. Of two sites it is on the one that is lowest at a charge of −1, by 0.04 eV in PBEsol. Its other charges were started only there, and on another site its levels may differ.", "VASP then ran DD-RSH-CAM on two of the defect's structures and on the perfect cell, with the atoms held. Those are the states that were stable in r²SCAN or might become so, and the hybrid hasn't tested any other charge. The valence-band top is the perfect cell's highest level, moved by r²SCAN's step from its k-point to the true top, and the gap of 2.0 eV is DD-RSH-CAM's by our DFT code. DD-RSH-CAM's share of exact exchange falls from 100% at short range to 12% at long range, which is the inverse of the crystal's electronic permittivity, and is half way between at 0.4 Å. In our tests DD-RSH-CAM gives Cu₂O its measured gap, but makes those of CuCl, CuBr and CuI 0.5 to 0.8 eV too wide.", "As the Fermi level rises through the gap, the defect's charge goes from 0 to −1. (0/−1) is shallow: no deeper state of its hole was found, and a hydrogen-like model with a calculated band mass of 0.69 free-electron masses binds it by roughly 0.078 eV. No positive state was found to be stable in the gap.", "Counting from the valence-band top, the study from r²SCAN's energies, in HSE06's gap of 1.5 eV, has (0/−1) shallow, about 0.078 eV from the valence-band top by a hydrogen-like model.", "At a charge of −1, its 4 nearest Se (at first 2.43 Å away) move about 0.05 Å inwards.", "In DD-RSH-CAM some of the charge is in a band at a charge of 0, so that state is left out.", "These further numbers aren't settled. A state at a charge of 0 isn't counted, since some of the charge is in a band. If it is counted, then by DD-RSH-CAM's own states, at 0 and −1, (0/−1) lies 0.25 eV above the valence-band top. The energy of so spread a hole depends on the cell. At its one k-point, the perfect crystal's highest filled level lies 0.10 eV below the valence-band top, and the hole gains up to 0.21 eV by exchange with itself."], "on_the_method": {"known_error": "This sort of defect wasn't checked systematically, but donors' levels deeper than 0.1 eV were 0.4 eV from measured ones on average, and anion vacancies' 0.2 eV."}}, "run_times": {"this_property": ["Our DFT code, r²SCAN DFPT permittivity and Born charges with their ground state (8 atoms, 200 k-points, further k-points of its own for the field's response): 1.7 min on 16 vCPUs (AMD EPYC).", "Our DFT code, RPA@r²SCAN dielectric matrix at one q-point with its ground state (8 atoms, 4 k-points, 769 empty bands, 150 eV screening cutoff): 16 s on 16 vCPUs (Intel Xeon).", "Our DFT code, DD-RSH-CAM single point (8 atoms, 75 k-points): 52 s on 16 vCPUs (Intel Xeon).", "Our DFT code, r²SCAN single point (8 atoms, 4×4×4 k-mesh): 9 s on 4 vCPUs (Intel Xeon Platinum 8488C).", "Our DFT code, HSE06 single point (8 atoms, 75 k-points): 30 s on 16 vCPUs (Intel Xeon).", "Our DFT code, r²SCAN single point with band energies (8 atoms, 5×5×5 k-mesh, bands at 4 k-points): 11 s on 4 vCPUs (Intel Xeon 6975P-C).", "Our DFT code, r²SCAN DFPT Γ-point phonons, permittivity and Born charges with their ground state (8 atoms, 200 k-points, further k-points of its own for the field's response): 2.2 min on 16 vCPUs (AMD EPYC).", "pydefect, finite-size charge corrections, 7 runs: 2 to 3 s each on 4 vCPUs (AMD EPYC), summing to 17 s.", "Its runs, timed or not, include those on the perfect crystal, and the semilocal search for the defect's structures."]}}